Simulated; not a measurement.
{"formula": "Y4GaSnO", "space_group": "Cmcm", "property": "relaxed structure and formation energy", "method": {"name": "r²SCAN", "program": "dft", "known_error": "On alloys and other crystals with few anions or none in our tests, it missed measured formation enthalpies by 0.05 eV per atom and volumes by 1.5% on average. Its competing phases and elements may have used any of our builds. Put on one zero, their energies agreed within 0.13 meV per atom in nine of ten, but about one magnetic run in fifty ended in another state."}, "notes": ["The values with spin–orbit coupling rest on a further run, with no atom moved and the spins started along c. All the others leave it out.", "The hull is built from a list of measured and predicted phases of these elements, in the same method. Most of those were relaxed by a learned potential and then loosely by DFT, which in a few left the potential's cell as it was.", "In our tests the cohesive energies of 22 transition metals missed by 0.4 eV per atom on average, and a compound carries its elements' errors in proportion.", "The states at the Fermi level are averaged over about 0.1 eV.", "A label such as Y1 counts that element's sites, in the structure's order.", "Our list of phases has no other structure of this formula, so none was compared."], "caution": "Some of these results are doubtful; see the notes after them.", "values": {"formation_energy_eV_per_atom": -1.394, "energy_above_hull_meV_per_atom": 94, "cohesive_energy_eV_per_atom": 5.03, "band_gap_eV": 0.0, "states_at_fermi_level_per_eV_per_atom": 0.63, "unenhanced_sommerfeld_coefficient_mJ_per_K2_per_mol_of_atoms": 1.49, "density_g_per_cm3": 5.5, "volume_Å3_per_atom": 24.14, "magnetic_order": "ferromagnetic", "kind_of_order_is_decided_in_this_method": true, "net_moment_μB_per_formula_unit": 0.7, "formation_energy_with_spin_orbit_eV_per_atom": -1.395, "band_gap_with_spin_orbit_eV": 0.0, "states_at_fermi_level_with_spin_orbit_per_eV_per_atom": 0.63, "dimensions_of_bonding": 3, "is_polar": false, "nearest_neighbours_Å": {"Y–O": 2.29, "Y–Ga": 3.0, "Y–Sn": 3.17}, "neighbours": {"Y1": "3 Ga (1 at 3.00 and 2 at 3.32 Å), 2 Sn at 3.28 Å, 1 O at 3.41 Å and 6 Y (4 at 3.82 and 2 at 3.84 Å)", "Y2": "1 O at 2.44 Å, 3 Sn (1 at 3.17 and 2 at 3.23 Å), 2 Ga at 3.25 Å and 4 Y at 3.58 Å", "Y3": "2 O at 2.29 Å (180° apart), 2 Ga at 3.14 Å, 6 Y (2 at 3.19, 2 at 3.20 and 2 at 3.58 Å) and 2 Sn at 3.24 Å", "Ga": "9 Y at 3.00 to 3.32 Å", "Sn": "9 Y at 3.17 to 3.28 Å", "O": "6 Y (4 at 2.29, 1 at 2.44 and 1 at 3.41 Å) [OY₅ square pyramid]"}, "lowest_mixture_of_other_formulas": [{"formula": "Y5Ga2Sn", "space_group": "I4/mcm", "share_of_atoms": 0.571, "formation_energy_eV_per_atom": -0.702, "structure_is_from": "OQMD"}, {"formula": "Y2O3", "space_group": "Ia-3", "share_of_atoms": 0.238, "formation_energy_eV_per_atom": -3.871, "structure_is_from": "the Materials Project"}, {"formula": "Y5Sn3", "space_group": "P6_3/mcm", "share_of_atoms": 0.191, "formation_energy_eV_per_atom": -0.866, "structure_is_from": "the Materials Project"}], "energy_above_that_mixture_meV_per_atom": 94}, "structure": {"cell": {"a": 6.389, "b": 16.525, "c": 6.402}, "sites": [["Y", "4c", 0, 0.064, 0.25], ["Y", "4c", 0, 0.4183, 0.25], ["Y", "8d", 0.25, 0.25, 0], ["Ga", "4c", 0, 0.8822, 0.25], ["Sn", "4c", 0, 0.6099, 0.25], ["O", "4c", 0, 0.2704, 0.25]], "relaxed_in": "r²SCAN", "before_relaxation": {"source": "a calculated one from the Alexandria database", "space_group": "Cmcm", "cell": {"a": 6.43, "b": 16.54, "c": 6.438}, "sites": [["Y", "4c", 0, 0.0645, 0.25], ["Y", "4c", 0, 0.418, 0.25], ["Y", "8d", 0.25, 0.25, 0], ["Ga", "4c", 0, 0.883, 0.25], ["Sn", "4c", 0, 0.6091, 0.25], ["O", "4c", 0, 0.2697, 0.25]]}}, "notes_on_the_results": {"notes": ["DFT reaches this structure both by itself and after a learned potential has taken the relaxation's first steps. No distortion of lower symmetry was looked for, except any that an order of spins or orbitals brings, so the crystal may be unstable against one.", "The formation energy is relative to hcp Y (ferromagnetic in r²SCAN, unlike the real metal; the moments lower that metal by about 40 meV per Y atom), α-Ga, grey Sn and O₂ molecules.", "DFT often gives a metal weak moments that the real one lacks, so this one's may not be real."]}, "run_times": {"relaxation_and_ground_state": ["The learned potential PET-MAD, first guess at the structure, which DFT may not use (14 atoms): 12 s on 4 vCPUs (AMD EPYC).", "r²SCAN single point, 3 runs (14 atoms): from 13 s (120 k-points, light settings) to 54 s (36 k-points, spin-polarised) on 4 vCPUs (Intel Xeon), summing to 1.9 min.", "r²SCAN single point, 10 runs: from 6 s (14 atoms, 120 k-points, spin-polarised, light settings) to 73 s (28 atoms, 72 k-points, spin-polarised, light settings) on 16 vCPUs, summing to 4.6 min.", "r²SCAN relaxation, 3 runs (14 atoms): from 20 s (120 k-points, 5 steps) to 72 s (120 k-points, spin-polarised, 6 steps) on 16 vCPUs (Intel Xeon), summing to 2.0 min.", "r²SCAN single point with band energies (14 atoms, 270 k-points, bands at 148 k-points, spin-polarised): 35 s on 16 vCPUs (AMD EPYC).", "r²SCAN single point with density of states (14 atoms, 75 k-points, 600-point k-mesh for the density of states, spin-polarised): 16 s on 16 vCPUs (AMD EPYC).", "r²SCAN+SOC single point with density of states (14 atoms, 75 k-points, 600-point k-mesh for the density of states): 68 s on 16 vCPUs (AMD EPYC).", "Together these used 2.4 vCPU-hours."]}}